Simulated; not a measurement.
{"formula": "CrNi3P4", "space_group": "Pm", "property": "magnetic ground state among collinear orders", "method": {"name": "r²SCAN", "program": "dft", "known_error": "On metals of V to Ni other than oxides and halides in our tests, it told rightly whether a magnet has a net moment or is an antiferromagnet in 82 of 96, made strong magnets' net moments 14% too large on average, and gave moments to 13 of 22 that have no magnetic order. Its competing phases and elements may have used any of our builds. Put on one zero, their energies agreed within 0.13 meV per atom in nine of ten, but about one magnetic run in fifty ended in another state."}, "notes": ["The moments are spins alone, and a site's is that within a sphere whose radius is about 0.4 of its atom's shortest bond.", "A label such as Ni1 counts that element's sites, in the structure's order.", "r²SCAN puts the magnetic metals Cr, Fe and Co too low in energy beside many of their compounds, so one that has been made can seem unstable, most of all where that element is among its competing phases.", "Plain r²SCAN's moments in the antiferromagnetic metals that we tested were about right where the measured ones are large, but 1 to 2 μB too high where those are about 2 μB or less. Plain r²SCAN also gives moments, small or large, to many metals that have no magnetic order."], "caution": "Some of these results are doubtful; see the notes after them.", "structure": {"cell": {"a": 5.123, "b": 3.287, "c": 5.783, "beta": 90.04}, "sites": [["Cr", "1a", 0, 0, 0], ["Ni", "1a", 0.496, 0, 0.9003], ["Ni", "1b", 0.0066, 0.5, 0.3991], ["Ni", "1b", 0.5082, 0.5, 0.483], ["P", "1a", 0.3058, 0, 0.2739], ["P", "1a", 0.8087, 0, 0.6203], ["P", "1b", 0.2054, 0.5, 0.7699], ["P", "1b", 0.6977, 0.5, 0.1178]], "relaxed_in": "r²SCAN", "starting_structure": "a calculated one, made by putting other elements into a structure from the Materials Project or the Crystallography Open Database and relaxing it with the learned potential PET-OMat"}, "values": {"magnetic_order": "antiferromagnetic", "kind_of_order_is_decided_in_this_method": true, "net_moment_μB_per_formula_unit": 0.0, "site_moments_μB": {"Cr": [1.24, -1.24], "Ni1": [0.06, -0.06], "P1": [0.04, -0.04]}, "list_of_orders": [{"order": "the ground state's order (spins opposed in all of the Cr–Cr pairs at 3.31 Å, none at 5.11 Å and none at 5.77 Å)", "energy_meV_per_magnetic_atom": -16.1}, {"order": "spins opposed in all of the Cr–Cr pairs at 3.31 Å, half at 5.11 Å and none at 5.77 Å", "energy_meV_per_magnetic_atom": -13.3}, {"order": "spins opposed in all of the Cr–Cr pairs at 3.31 Å, all at 5.11 Å and none at 5.77 Å", "energy_meV_per_magnetic_atom": -10.2}, {"order": "parallel spins", "energy_meV_per_magnetic_atom": 0}]}, "ground_state": {"method": "r²SCAN", "program": "dft", "energy_above_hull_meV_per_atom": 68}, "notes_on_the_results": {"notes": ["By their coarse meshes of k-points, the list's energies can be several meV off.", "Spins are opposed in all of the Cr–Cr pairs at 3.29 Å. The spins form alternating (010) layers, 3.3 Å apart.", "This is the lowest state found from 15 collinear starts. The list's distances and energies, per Cr, are from rougher runs with fewer k-points, on the structure relaxed from parallel spins. With the two compared states relaxed and with the full k-points, this state lies 21 meV per Cr below parallel spins. The list leaves out further states, from +3.0 up."]}}